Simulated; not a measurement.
{"formula": "Sc2FeSn2", "space_group": "C2/m", "property": "Mössbauer parameters", "of": {"nucleus": "119Sn"}, "method": {"name": "r²SCAN", "program": "dft", "known_error": "In our tests its isomer shifts missed 27 measured ones by 0.12 mm/s on average, and its splittings were typically a quarter off, and too large for tin(II)."}, "notes": ["The parameters are for atoms at rest. Velocities are for the γ ray of 23.87 keV. The splitting has the sign of eQVzz, for the excited level's tabulated quadrupole moment Q of −132 mb (Stone, IAEA, INDC(NDS)-0833, 2021). A site's number counts its element's sites in the structure's order.", "The hyperfine field rests on the calculated magnetic order, leaves out its orbital and dipolar parts, and isn't given as a value. At Sb in Pd₂MnSb it was 15% too large (Phys. Rev. C 13, OSTI 7362589).", "The isomer shift is against CaSnO₃ or SnO₂, from the density at the nucleus by a straight line that is fitted to the measured shifts of 27 sites. How well it ranks similar crystals hasn't been tested.", "Spin–orbit coupling is left out, which can move the gradients at and beside Sn. In our tests it moved some heavy elements' by next to nothing, and Bi's in Bi₂Se₃ by over half.", "The gradients are those of the magnetic state, whose order, uneven filling of the orbitals or slight distortion can give a site a gradient or an asymmetry that the structure's symmetry forbids.", "The remaining notes are on the crystal's structure and ground state.", "r²SCAN puts the magnetic metals Cr, Fe and Co too low in energy beside many of their compounds, so one that has been made can seem unstable, most of all where that element is among its competing phases.", "r²SCAN can give a metal moments that are too large, or that the real one lacks, and can choose the wrong order."], "structure": {"cell": {"a": 10.645, "b": 4.318, "c": 10.378, "beta": 116.73}, "sites": [["Sc", "4i", 0.0219, 0, 0.3414], ["Sc", "4i", 0.1759, 0, 0.1024], ["Fe", "4i", 0.2913, 0, 0.6426], ["Sn", "4i", 0.35, 0, 0.416], ["Sn", "4i", 0.4675, 0, 0.1225]], "relaxed_in": "r²SCAN", "starting_structure": "a calculated one from the Open Quantum Materials Database"}, "values": {"sites": {"Sn1": {"isomer_shift_mm_per_s": 1.7, "quadrupole_splitting_mm_per_s": -1.14, "Vzz_1e21_V_per_m2": 12.6, "asymmetry": 0.78, "Vzz_axis": "at 58° to its shortest bond (to Fe)", "contact_hyperfine_field_T": null}, "Sn2": {"isomer_shift_mm_per_s": 1.79, "quadrupole_splitting_mm_per_s": -1.38, "Vzz_1e21_V_per_m2": 16.5, "asymmetry": 0.22, "Vzz_axis": "towards a neighbouring Sn", "contact_hyperfine_field_T": null}}, "mean_isomer_shift_mm_per_s": 1.75}, "ground_state": {"method": "r²SCAN", "program": "dft", "energy_above_hull_meV_per_atom": 137, "magnetic_order": "antiferromagnetic"}, "notes_on_the_results": {"notes": ["At Sn1 the calculation gives a contact hyperfine field of size 0.1 T.", "At Sn2 the calculation gives a contact hyperfine field of size 3.5 T.", "By Löwdin's projections, Sn1's valence shell holds 1.41 s and 3.35 p electrons, of which the p orbital along the axis of Vzz holds 0.98 electrons, and the two across it 1.18 each on average; Sn2's valence shell holds 1.43 s and 3.37 p electrons, of which the p orbital along the axis of Vzz holds 0.94 electrons, and the two across it 1.21 each on average. These counts move charge from anions to cations, so they compare only between sites with like neighbours, and to about 0.03 electron. In our tests such counts followed large changes of a gradient, but not always those of about 10%. In a few test crystals an s electron was worth about +3.6 mm/s of shift, and a p electron −0.4."]}, "run_times": {"this_property": ["r²SCAN single point with electric field gradients, 2 runs (20 atoms, spin-polarised): 1.9 min (288 k-points) and 3.1 min (540 k-points) on 16 vCPUs (Intel Xeon).", "r²SCAN single point (20 atoms, 256 k-points, spin-polarised): 2.5 min on 16 vCPUs (Intel Xeon).", "Together these used 2.0 vCPU-hours."]}}